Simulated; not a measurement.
{"material": "amorphous In₃₀Sn₂₇Ge₂₆Zn₁₇ oxide", "family": "amorphous oxide semiconductors", "design": {"base": "In", "second": "Ge", "second_percent": 26, "third": "Zn", "third_percent": 17, "fourth": "Sn", "fourth_percent": 27}, "nominal_atomic_percent": {"Ge": 9.7, "In": 11.19, "O": 62.69, "Sn": 10.07, "Zn": 6.34}, "method": "One cell of this glass, which learned potentials quenched from the melt and DFT then relaxed. One cell's values scatter about the glass's. Springs kept the hot anions from pairing. So fast a quench leaves more disorder than a real glass has, and the composition may really crystallise or unmix. VASP then calculated the cells in r²SCAN+rVV10 at one k-point, without spin. A cell counts as relaxed if no force is over 0.15 eV/Å. A learned potential proposes how the ions follow a strain or a field, and directions in which it slides are pinned. That can leave one cell's modulus a fifth too high. The moduli are Voigt's averages, an upper bound. Neighbours are counted within 1.32 times the cation's usual distance to its three nearest anions, and their means are over the cations. The mean bond length averages each kind of bond's median. The formation energy is from the elements' crystals and molecules, whose runs had their own cutoff and k-meshes, with no correction. The electrons' responses are plain r²SCAN's. ε∞ is from our DFT code, by perturbation theory on a 3×3×3 mesh, with the cells as VASP had relaxed them. The ions' part of κ is VASP's, with Born charges from a finite field at one k-point. The spectrum is VASP's, of independent electrons on a 3×3×3 mesh, with the empty bands raised by HSE06's shift. Tauc's line is fitted where α is 30,000 to 200,000 per cm, and no gap is given where it ends well below the cells' lowest transitions. The index is at 633 nm, from our DFT code's ε∞, with that spectrum's dispersion.", "check_against_measurements": {"summary": "Against measurements on dense films and bulk glasses of oxides and oxynitrides, this method's mean error, and its root-mean-square error in a change, were: density 1% low and 5% (45 cases); Young's modulus 18% low and 21% (29 cases); index 1% high and 3% (34 cases); dielectric constant κ 3% low and 37% (76 cases); Tauc gap 13% low and 23% (31 cases, and 1 with no value). Over amorphous materials of all sorts, they were 1% high and 2% for 50 bond lengths, and 1% high and 13% for 53 coordination numbers. No formation energy or thermal conductivity was compared. Those cases had ε∞ from VASP's finite field at one k-point, so the index and κ with our DFT code's ε∞ haven't been compared with measurements.", "properties": {"density": {"bar": "met", "least_change_taken_as_resolved": "12%"}, "Young's modulus": {"bar": "missed, with an error in a change of 21% (23% among films), against a bar of 11% and 64% for predicting no change", "least_change_taken_as_resolved": "26%"}, "refractive index": {"bar": "missed, with an error in a change of 4.1% among films, against a bar of 3.5% and 19% for predicting no change", "least_change_taken_as_resolved": "7%"}, "dielectric constant κ": {"bar": "missed, with an error in a change of 37% (45% among films), against a bar of 15% and 90% for predicting no change", "least_change_taken_as_resolved": "57%"}, "mean bond length": {"bar": "missed, with an error in a change of 2.7% among films, against a bar of 2% and 22% for predicting no change", "least_change_taken_as_resolved": "4%"}, "mean coordination number": {"bar": "missed, with an error in a change of 13% (15% among films), against a bar of 10% and 69% for predicting no change", "least_change_taken_as_resolved": "17%"}}}, "atoms_in_the_cell": {"Ge": 10, "In": 10, "O": 61, "Sn": 10, "Zn": 6}, "density_g_per_cm3": 5.919, "youngs_modulus_gpa": 115.924, "mean_coordination": 5.194, "mean_bond_length_angstrom": 2.032, "formation_energy_ev_per_atom": -1.744, "static_dielectric_constant": 11.841, "refractive_index": 2.02, "bulk_modulus_gpa": 96.044, "shear_modulus_gpa": 44.626, "electronic_dielectric_constant": 3.92, "hse06_gap_between_levels_at_gamma_ev": 2.771, "failures": [], "structure_from_the_learned_potential": {"cubic_cell_side_angstrom": 10.763, "positions_angstrom": {"Ge": [[1.312, 0.568, 10.248], [1.838, 7.809, 10.629], [1.276, 2.646, 3.258], [3.721, 5.587, 0.93], [9.742, 1.803, 6.224], [6.171, 2.509, 3.973], [10.439, 4.662, 9.671], [8.206, 3.29, 0.478], [6.644, 1.79, 6.528], [9.034, 6.477, 0.894]], "In": [[3.576, 9.333, 8.071], [4.952, 6.306, 6.735], [4.889, 10.073, 5.247], [5.384, 8.321, 10.598], [10.294, 5.688, 4.113], [6.952, 9.334, 7.948], [10.328, 8.755, 3.203], [6.171, 5.161, 9.524], [1.607, 0.097, 5.593], [1.697, 4.021, 5.916]], "O": [[9.028, 8.763, 7.905], [7.034, 1.127, 3.208], [1.028, 8.942, 6.407], [9.37, 5.414, 8.412], [3.053, 7.373, 7.271], [10.527, 5.754, 0.29], [3.416, 10.644, 6.496], [6.751, 5.197, 7.459], [5.23, 6.254, 0.328], [4.283, 5.041, 8.503], [3.335, 8.46, 9.989], [3.998, 1.818, 9.702], [7.674, 0.085, 9.34], [5.438, 3.645, 2.973], [5.802, 6.45, 4.654], [1.244, 4.639, 8.89], [9.628, 3.215, 10.146], [1.623, 2.284, 10.335], [1.806, 10.461, 8.78], [6.847, 9.462, 0.919], [10.22, 3.503, 6.168], [8.642, 5.684, 5.26], [0.983, 4.304, 3.799], [2.878, 2.735, 2.62], [9.267, 1.059, 4.674], [8.317, 1.397, 0.75], [1.296, 8.561, 1.354], [7.017, 0.035, 6.352], [8.974, 8.013, 10.761], [6.304, 9.32, 3.895], [0.82, 5.942, 6.26], [9.161, 6.808, 2.59], [2.398, 0.199, 0.889], [3.667, 6.021, 2.593], [0.186, 1.895, 2.172], [5.745, 2.148, 7.922], [2.291, 6.155, 0.115], [7.89, 5.268, 0.263], [8.897, 8.546, 4.712], [3.35, 5.459, 5.422], [0.737, 7.818, 9.212], [1.323, 2.024, 4.905], [10.466, 10.525, 10.077], [5.308, 1.092, 0.938], [7.223, 3.114, 5.318], [5.255, 10.057, 9.166], [10.708, 0.571, 6.98], [5.295, 1.598, 5.231], [6.71, 3.154, 10.267], [1.132, 10.149, 3.656], [3.697, 3.954, 0.254], [0.85, 7.248, 3.846], [8.352, 2.267, 7.289], [9.264, 10.235, 2.172], [4.452, 8.767, 1.791], [8.514, 3.452, 2.232], [5.406, 8.507, 6.759], [2.541, 2.782, 7.235], [6.675, 7.444, 9.109], [4.038, 0.151, 3.274], [3.346, 8.487, 4.328]], "Sn": [[5.765, 10.427, 2.289], [3.468, 2.005, 0.907], [8.637, 10.154, 0.225], [2.07, 7.336, 5.433], [2.672, 9.581, 2.527], [8.44, 4.433, 6.761], [9.063, 1.511, 2.642], [0.072, 9.525, 8.107], [3.054, 3.474, 8.961], [5.963, 1.228, 9.688]], "Zn": [[7.996, 10.176, 4.781], [4.828, 7.521, 3.352], [4.452, 4.892, 3.964], [7.551, 7.207, 4.613], [1.536, 6.384, 8.078], [8.639, 7.167, 8.919]]}}, "structure_relaxed_by_dft": {"cubic_cell_side_angstrom": 10.751, "positions_angstrom": {"Ge": [[1.305, 0.572, 10.241], [1.819, 7.794, 10.624], [1.272, 2.647, 3.247], [3.721, 5.578, 0.941], [9.734, 1.809, 6.226], [6.173, 2.509, 3.953], [10.434, 4.642, 9.662], [8.192, 3.287, 0.487], [6.632, 1.801, 6.517], [9.022, 6.474, 0.891]], "In": [[3.564, 9.327, 8.071], [4.951, 6.304, 6.733], [4.888, 10.069, 5.242], [5.376, 8.31, 10.58], [10.285, 5.691, 4.115], [6.941, 9.326, 7.937], [10.328, 8.748, 3.189], [6.154, 5.142, 9.516], [1.608, 0.108, 5.593], [1.692, 4.018, 5.91]], "O": [[9.014, 8.753, 7.885], [7.032, 1.108, 3.208], [1.031, 8.935, 6.396], [9.367, 5.401, 8.397], [3.052, 7.365, 7.267], [10.517, 5.748, 0.287], [3.413, 10.633, 6.493], [6.741, 5.181, 7.457], [5.228, 6.25, 0.329], [4.271, 5.027, 8.49], [3.322, 8.445, 9.984], [3.99, 1.802, 9.688], [7.67, 0.089, 9.322], [5.427, 3.637, 2.944], [5.797, 6.44, 4.662], [1.252, 4.622, 8.879], [9.614, 3.195, 10.136], [1.615, 2.292, 10.325], [1.802, 10.448, 8.774], [6.846, 9.441, 0.913], [10.217, 3.509, 6.167], [8.631, 5.692, 5.259], [0.977, 4.306, 3.781], [2.88, 2.73, 2.62], [9.258, 1.069, 4.673], [8.297, 1.394, 0.752], [1.276, 8.561, 1.358], [7.007, 0.04, 6.342], [8.962, 8.009, 10.74], [6.3, 9.287, 3.887], [0.808, 5.94, 6.248], [9.156, 6.805, 2.59], [2.403, 0.203, 0.893], [3.674, 6.017, 2.604], [0.182, 1.888, 2.157], [5.732, 2.151, 7.918], [2.278, 6.14, 0.138], [7.877, 5.255, 0.268], [8.909, 8.541, 4.709], [3.345, 5.445, 5.427], [0.728, 7.805, 9.197], [1.319, 2.025, 4.898], [10.452, 10.504, 10.069], [5.308, 1.088, 0.943], [7.217, 3.127, 5.298], [5.247, 10.046, 9.163], [10.694, 0.572, 6.985], [5.287, 1.601, 5.215], [6.69, 3.148, 10.264], [1.131, 10.155, 3.653], [3.71, 3.948, 0.256], [0.861, 7.243, 3.835], [8.337, 2.278, 7.283], [9.257, 10.222, 2.17], [4.439, 8.759, 1.782], [8.502, 3.446, 2.252], [5.401, 8.502, 6.744], [2.533, 2.761, 7.22], [6.665, 7.435, 9.087], [4.041, 0.161, 3.269], [3.344, 8.489, 4.323]], "Sn": [[5.764, 10.403, 2.284], [3.474, 2.006, 0.908], [8.628, 10.143, 0.222], [2.07, 7.333, 5.429], [2.668, 9.58, 2.525], [8.431, 4.435, 6.752], [9.055, 1.501, 2.642], [0.069, 9.51, 8.094], [3.051, 3.455, 8.944], [5.959, 1.227, 9.682]], "Zn": [[7.996, 10.165, 4.775], [4.831, 7.516, 3.355], [4.457, 4.881, 3.972], [7.544, 7.213, 4.606], [1.536, 6.368, 8.069], [8.633, 7.148, 8.899]]}}, "run_times": ["r²SCAN response to a field in our DFT code, 4 runs (97 to 102 atoms): 30 to 35 s each on one H100."]}